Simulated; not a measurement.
{"formula": "YAg2", "space_group": "I4/mmm", "property": "relaxed structure and ground state", "method": {"name": "PBEsol", "program": "VASP 6.6.1", "in_general": "The crystal is relaxed with density functional theory in VASP, a plane-wave PAW code, using PBEsol, a GGA functional, with spin. DFT starts from a learned potential's guess (PET-MAD or PET-OMat) where that lies near the starting structure, and from the starting structure too where the guess goes far. A few collinear magnetic orders are tried wherever a moment survives, and the relaxation keeps the starting symmetry unless such an order lowers it. All this is at 0 K, for perfectly ordered crystals, without zero-point energy, spin–orbit coupling, a Hubbard U or long-range dispersion forces. VASP gives the energies, forces and stresses, and our own optimiser moves the atoms and the cell, with the stress corrected for the finite cutoff."}, "values": {"volume_Å3_per_atom": 20.51, "density_g_per_cm3": 8.22, "formation_energy_eV_per_atom": -0.353, "band_gap_eV": 0.0, "magnetic_order": "none"}, "structure": {"cell": {"a": 3.674, "c": 9.114}, "sites": [["Y", "2a", 0, 0, 0], ["Ag", "4e", 0, 0, 0.3289]], "relaxed_in": "PBEsol", "starting_structure": "a calculated one from the Materials Project", "before_relaxation": {"space_group": "I4/mmm", "cell": {"a": 3.72, "c": 9.217}, "sites": [["Y", "2a", 0, 0, 0], ["Ag", "4e", 0, 0, 0.3293]]}}, "notes_on_the_results": {"notes": ["Relaxed YAg₂: space group I4/mmm, 3 atoms in the primitive cell, 20.51 Å³ per atom, 8.22 g/cm³", "Neighbours: Y has 10 Ag (2 at 3.00 and 8 at 3.03 Å) and 4 Y at 3.67 Å. Ag has 5 Ag (4 at 2.97 and 1 at 3.12 Å) and 5 Y (1 at 3.00 and 4 at 3.03 Å).", "Formation energy: −0.353 eV per atom, from hcp Y (space group P6_3/mmc) and fcc Ag (space group Fm-3m).", "Magnetism: no moments. No lower state came from starting with parallel spins.", "Band gap (PBEsol): none, so it is a metal. The density of states at the Fermi level, averaged over about 0.1 eV, is 0.40 per eV per atom."]}, "run_times": {"this_calculation": ["VASP, PBEsol single point, 3 runs (3 atoms, light settings): from 11 s (400 k-points) to 44 s (400 k-points, spin-polarised) on 16 vCPUs, summing to 83 s.", "The learned potential PET-OMat, finite-difference Hessian to precondition DFT's relaxation, 2 runs (3 atoms): 9 to 11 s each on 4 vCPUs (AMD EPYC).", "VASP, PBEsol relaxation, 2 runs (3 atoms, 3 steps): 65 s (288 k-points) and 81 s (1,944 k-points) on 16 vCPUs.", "VASP, PBEsol single point with band energies (3 atoms, 864 k-points, bands at 153 k-points): 40 s on 16 vCPUs (AMD EPYC).", "Together these used 73 vCPU-minutes."]}}